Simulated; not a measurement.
{"formula": "CaNi4Cu8", "space_group": "I4/mmm", "property": "Bader charges", "method": {"name": "r²SCAN, with Bader's analysis of the density", "program": "our DFT code", "known_error": "In our tests on over 100 crystals, our DFT code's and VASP's mean charges of an element differed by 0.01 e in the median, and by about 0.3 e at most, in perchlorates, where our DFT code's match a calculation with all the electrons."}, "notes": ["Sites are numbered by element in the order of the structure's list, and are given only where an element's atoms differ by 0.05 e or more.", "A Bader charge is not an oxidation state: in a salt it's usually smaller, and in an alloy it also counts how the atoms share the space.", "Our own script averages the atoms' charges, and gives any maximum of the density on a bond between two like atoms of a non-metal or metalloid to those atoms.", "Electrons between the atoms, as in an electride, count as an atom's unless the density has a maximum there."], "values": {"mean_charges_e": {"Ca": 1.39, "Ni": -0.24, "Cu": -0.06}, "charges_of_unlike_sites_e": {"Cu1": 0.02, "Cu2": -0.13}, "mean_basin_volumes_Å3": {"Ca": 12.2, "Ni": 12.2, "Cu": 12.7}}, "structure": {"cell": {"a": 8.296, "c": 4.722}, "sites": [["Ca", "2a", 0, 0, 0], ["Ni", "8f", 0.25, 0.25, 0.25], ["Cu", "8i", 0.3522, 0, 0], ["Cu", "8j", 0.2722, 0.5, 0]], "relaxed_in": "r²SCAN", "starting_structure": "a calculated one from the Alexandria database"}, "ground_state": {"method": "r²SCAN", "program": "our DFT code", "energy_above_hull_meV_per_atom": 29, "magnetic_order": "none"}, "run_times": {"this_property": ["Our DFT code, r²SCAN single point with Bader charges (13 atoms, 648 k-points): 2.2 min on 4 vCPUs (Intel Xeon)."]}}